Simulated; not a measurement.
{"formula": "Cs2Pb2NpS6", "space_group": "C2/m", "property": "magnetic ordering temperature, exchange couplings and magnons", "method": {"name": "r²SCAN+rVV10 fit to collinear orders' energies, with a classical Monte Carlo", "program": "The DFT code and UppASD 6.0.2", "known_error": "Our tests had too few crystals with such spins to give its error."}, "notes": ["These values belong to the calculated collinear order, which may well not be the real one, and another order would have others.", "The couplings are from the energies of collinear orders, with the relaxed crystal held. 10 runs were made, in cells of up to 22 atoms. The k-meshes have 12 to 18 points.", "The Curie–Weiss temperature is much rougher than an ordering temperature, and can have the wrong sign where couplings compete.", "With the same couplings, quantum spins S would have mean-field and Curie–Weiss temperatures (S + 1)/S times as large as these classical ones.", "The remaining notes are on the crystal's structure and ground state.", "A partly filled 5f shell has several states in r²SCAN, and a calculation can end in one that is up to 0.1 eV per atom above the lowest, with another gap and another ranking of the magnetic orders.", "The ground state's moments on neptunium are the spins alone, without the orbital moments that spin–orbit coupling brings. The real moments on neptunium, and their order, may be quite different, or they may vanish.", "r²SCAN puts the filled 5f levels of neptunium too high and the empty ones too low, so the real gap may be much wider than r²SCAN's.", "With spin–orbit coupling a gap in r²SCAN+rVV10 is usually too narrow, so it needn't be nearer the real one than the gap without.", "r²SCAN+rVV10 can choose the wrong magnetic order, or give one to a crystal that really has none."], "caution": "Some of these results are doubtful; see the notes after them.", "structure": {"cell": {"a": 7.241, "b": 12.339, "c": 8.391, "beta": 108.02}, "sites": [["Cs", "4g", 0, 0.1794, 0], ["Pb", "4h", 0, 0.3326, 0.5], ["Np", "2c", 0, 0, 0.5], ["S", "4i", 0.2237, 0, 0.3173], ["S", "8j", 0.2135, 0.1476, 0.6831]], "relaxed_in": "r²SCAN+rVV10", "starting_structure": "a calculated one from the Alexandria database"}, "values": {"neel_temperature_K": null}, "ground_state": {"method": "r²SCAN+rVV10", "program": "dft", "energy_above_hull_meV_per_atom": 62, "magnetic_order": "antiferromagnetic"}, "notes_on_the_results": {"notes": ["Because of the f moments of Np, none of the figures below is given as a value.", "They are fitted to E = −Σ J e·e over pairs of unit vectors, so a positive J favours parallel spins. There are 4 couplings, out to 9.2 Å, which take in those of longer bonds. Of the couplings, 2 are too small to tell from none, and taken as none. The fit misses the energies by 0.23 meV per spin, where those energies span 4.7 meV per spin. So large a misfit could hide weak couplings that matter, so the results are rough. The spins are Np 1.0 μB, as their shares of the net moment when all are parallel. Spin–orbit coupling is left out, and the functional describes the f moments of Np badly, so what follows may be far from the truth.", "The chief couplings in meV, each with the first atom's number of such neighbours and how their spins lie: Np–Np −1.08 (4 at 7.15 Å, half opposed), −1.10 (2 at 7.24 Å, opposed).", "All of one atom's couplings add up to: Np +2.19 meV. In such a sum each counts as positive where it favours this order. In the model, parallel spins lie 4.3 meV per spin above this order, with the structure held.", "Cooled in UppASD, the model ends in a spiral or canted state, 0.53 meV per spin below this order. That gain is 32.7% of the cooled state's energy. In that state the Np–Np pairs at 7.15 Å that are parallel in this order have a mean cosine of −0.50, and the Np–Np pairs at 7.24 Å that are opposed in this order have a mean cosine of −0.50.", "In a classical Monte Carlo (UppASD) the cooled state orders at 3.9 K, against 13 K in mean field. That state isn't the collinear order that was calculated. In one direction its order has next to no stiffness, since its layers or chains are hardly coupled or since couplings cancel, and a lone layer or chain of such spins never quite orders. So the Monte Carlo's figure is only an estimate: the temperature at which the order spreads across the finite sample that was simulated, or across one of its layers. Whether and where the real crystal orders would depend on its anisotropy and on quantum fluctuations, which are left out. The Curie–Weiss temperature is −25 K for these classical spins."]}, "run_times": {"this_property": ["r²SCAN+rVV10 single point, 10 runs (22 atoms, spin-polarised): from 56 s (12 k-points) to 2.6 min (18 k-points) on 16 vCPUs (Intel Xeon), summing to 14 min.", "UppASD, classical Heisenberg Monte Carlo temperature scan with the model's ground state (2 spins and 6 couplings per cell, supercells of some thousands of spins): 64 s on 16 vCPUs (AMD EPYC).", "Together these used 4.1 vCPU-hours."]}}